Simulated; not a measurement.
{"material": "amorphous Al₇₄La₁₇Si₉ oxide", "family": "amorphous high-κ oxides", "design": {"base": "Al", "second": "La", "second_percent": 17, "third": "Si", "third_percent": 9, "fourth": null, "fourth_percent": 0, "nitrogen": 0}, "nominal_atomic_percent": {"Al": 29.08, "La": 6.68, "O": 60.71, "Si": 3.54}, "method": "One cell of this glass, which learned potentials quenched from the melt and DFT then relaxed. One cell's values scatter about the glass's. Springs kept the hot anions from pairing. So fast a quench leaves more disorder than a real glass has, and the composition may really crystallise or unmix. VASP then calculated the cells in r²SCAN+rVV10 at one k-point, without spin. A cell counts as relaxed if no force is over 0.15 eV/Å. A learned potential proposes how the ions follow a strain or a field, and directions in which it slides are pinned. That can leave one cell's modulus a fifth too high. The moduli are Voigt's averages, an upper bound. Neighbours are counted within 1.32 times the cation's usual distance to its three nearest anions, and their means are over the cations. The mean bond length averages each kind of bond's median. The formation energy is from the elements' crystals and molecules, whose runs had their own cutoff and k-meshes, with no correction. The electrons' responses are plain r²SCAN's. The spectrum is of independent electrons on a finer mesh, with the empty bands raised by HSE06's shift. Tauc's line is fitted where α is 30,000 to 200,000 per cm, and no gap is given where it ends well below the cells' lowest transitions. The index is at 633 nm, from ε∞ in a finite field, with that spectrum's dispersion.", "check_against_measurements": {"summary": "Against measurements on dense films and bulk glasses of oxides and oxynitrides, this method's mean error, and its root-mean-square error in a change, were: density 1% low and 5% (45 cases); Young's modulus 18% low and 21% (29 cases); index 1% high and 3% (34 cases); dielectric constant κ 3% low and 37% (76 cases); Tauc gap 13% low and 23% (31 cases, and 1 with no value). Over amorphous materials of all sorts, they were 1% high and 2% for 50 bond lengths, and 1% high and 13% for 53 coordination numbers. No formation energy or thermal conductivity was compared.", "properties": {"density": {"bar": "met", "least_change_taken_as_resolved": "12%"}, "Young's modulus": {"bar": "missed, with an error in a change of 21% (23% among films), against a bar of 11% and 64% for predicting no change", "least_change_taken_as_resolved": "26%"}, "refractive index": {"bar": "missed, with an error in a change of 4.1% among films, against a bar of 3.5% and 19% for predicting no change", "least_change_taken_as_resolved": "7%"}, "dielectric constant κ": {"bar": "missed, with an error in a change of 37% (45% among films), against a bar of 15% and 90% for predicting no change", "least_change_taken_as_resolved": "57%"}, "Tauc gap": {"bar": "missed, with an error in a change of 23%, against a bar of 9% and 39% for predicting no change", "least_change_taken_as_resolved": "26%"}, "mean bond length": {"bar": "missed, with an error in a change of 2.7% among films, against a bar of 2% and 22% for predicting no change", "least_change_taken_as_resolved": "4%"}, "mean coordination number": {"bar": "missed, with an error in a change of 13% (15% among films), against a bar of 10% and 69% for predicting no change", "least_change_taken_as_resolved": "17%"}}}, "atoms_in_the_cell": {"Al": 28, "La": 6, "O": 59, "Si": 4}, "density_g_per_cm3": 3.679, "youngs_modulus_gpa": 115.224, "mean_coordination": 4.842, "mean_bond_length_angstrom": 1.962, "formation_energy_ev_per_atom": -3.296, "bulk_modulus_gpa": 84.29, "shear_modulus_gpa": 45.286, "failures": [], "structure_from_the_learned_potential": {"cubic_cell_side_angstrom": 10.604, "positions_angstrom": {"Al": [[1.113, 2.208, 5.302], [0.974, 8.542, 7.853], [5.086, 4.072, 1.462], [6.93, 1.365, 6.148], [2.0, 3.804, 9.778], [8.063, 5.216, 2.257], [8.265, 3.884, 6.856], [0.02, 5.36, 7.652], [0.791, 4.204, 2.531], [1.106, 9.579, 5.044], [3.73, 0.994, 5.535], [4.063, 1.575, 2.491], [5.448, 7.247, 1.512], [7.761, 6.697, 7.205], [9.729, 0.526, 6.962], [3.533, 8.957, 6.987], [10.102, 4.647, 0.015], [6.423, 8.454, 9.516], [8.591, 9.244, 5.029], [9.318, 7.375, 9.785], [3.319, 8.628, 10.244], [1.617, 6.636, 5.776], [3.773, 9.311, 3.513], [7.144, 7.228, 4.048], [2.861, 6.054, 1.13], [10.007, 10.174, 10.133], [9.611, 5.543, 4.617], [7.629, 2.748, 1.266]], "La": [[0.462, 7.651, 2.359], [4.953, 5.448, 8.643], [4.974, 1.425, 9.528], [10.537, 0.855, 2.583], [7.08, 10.174, 1.581], [5.797, 4.024, 4.693]], "O": [[6.863, 1.464, 7.922], [0.071, 9.708, 6.796], [6.535, 7.492, 8.116], [5.359, 1.763, 5.561], [9.836, 5.048, 2.879], [4.348, 8.744, 5.101], [1.76, 5.632, 2.382], [0.241, 6.772, 4.654], [0.846, 6.857, 7.431], [7.691, 2.844, 5.605], [1.769, 0.595, 5.011], [4.345, 4.655, 6.41], [2.639, 8.703, 8.605], [0.72, 3.647, 0.847], [7.912, 5.587, 4.114], [7.06, 6.767, 2.129], [2.42, 7.735, 0.839], [10.415, 1.989, 6.405], [0.411, 4.407, 9.085], [3.046, 6.417, 4.775], [7.578, 1.756, 10.414], [4.204, 7.263, 7.025], [6.993, 5.096, 7.022], [10.123, 9.59, 4.19], [3.31, 10.358, 10.56], [4.913, 8.692, 2.313], [5.418, 3.785, 10.368], [8.676, 3.216, 8.42], [8.38, 1.579, 2.329], [2.795, 2.621, 5.8], [2.909, 5.223, 10.24], [9.102, 6.329, 8.361], [1.997, 8.487, 6.135], [3.858, 0.057, 7.029], [9.242, 0.591, 8.755], [2.723, 2.221, 10.198], [6.709, 3.948, 2.288], [6.066, 10.082, 9.897], [9.604, 4.854, 6.245], [10.093, 6.382, 0.385], [7.487, 8.941, 3.694], [4.111, 0.425, 3.815], [7.898, 8.182, 10.376], [2.01, 9.048, 3.464], [9.489, 9.816, 1.166], [1.564, 4.816, 6.389], [4.97, 7.671, 10.357], [2.388, 1.174, 1.944], [8.549, 4.219, 0.743], [4.537, 5.773, 1.688], [0.714, 0.587, 0.047], [8.202, 0.084, 6.021], [4.188, 3.293, 2.781], [8.174, 7.629, 5.727], [10.465, 8.695, 9.307], [0.727, 2.946, 3.752], [5.661, 6.548, 4.699], [5.426, 1.351, 1.392], [3.026, 3.662, 8.266]], "Si": [[4.332, 7.123, 5.393], [2.921, 3.975, 6.704], [2.248, 0.902, 0.359], [8.106, 1.815, 8.912]]}}, "structure_relaxed_by_dft": {"cubic_cell_side_angstrom": 10.609, "positions_angstrom": {"Al": [[1.122, 2.209, 5.313], [0.984, 8.546, 7.862], [5.081, 4.084, 1.467], [6.928, 1.359, 6.139], [2.003, 3.807, 9.778], [8.07, 5.211, 2.259], [8.277, 3.874, 6.863], [0.028, 5.366, 7.657], [0.8, 4.201, 2.536], [1.11, 9.587, 5.054], [3.726, 0.999, 5.533], [4.053, 1.579, 2.49], [5.457, 7.248, 1.52], [7.763, 6.692, 7.206], [9.733, 0.516, 6.969], [3.542, 8.965, 6.993], [10.103, 4.642, 0.017], [6.425, 8.455, 9.513], [8.597, 9.245, 5.035], [9.326, 7.381, 9.788], [3.33, 8.637, 10.254], [1.613, 6.647, 5.777], [3.776, 9.315, 3.511], [7.153, 7.229, 4.053], [2.864, 6.06, 1.134], [10.004, 10.173, 10.14], [9.626, 5.518, 4.616], [7.593, 2.755, 1.245]], "La": [[0.469, 7.662, 2.359], [4.95, 5.458, 8.649], [4.964, 1.424, 9.517], [10.515, 0.876, 2.586], [7.077, 10.181, 1.574], [5.811, 4.027, 4.699]], "O": [[6.862, 1.473, 7.913], [0.07, 9.701, 6.803], [6.537, 7.475, 8.128], [5.361, 1.769, 5.545], [9.843, 5.032, 2.877], [4.347, 8.75, 5.103], [1.763, 5.631, 2.382], [0.231, 6.772, 4.656], [0.859, 6.861, 7.438], [7.704, 2.836, 5.608], [1.789, 0.594, 5.038], [4.353, 4.672, 6.413], [2.649, 8.71, 8.613], [0.718, 3.642, 0.852], [7.926, 5.591, 4.118], [7.065, 6.763, 2.13], [2.422, 7.739, 0.836], [10.43, 1.975, 6.416], [0.418, 4.413, 9.091], [3.041, 6.424, 4.777], [7.572, 1.737, 10.414], [4.205, 7.266, 7.028], [7.005, 5.089, 7.019], [10.13, 9.614, 4.199], [3.298, 10.365, 10.572], [4.916, 8.697, 2.312], [5.441, 3.785, 10.381], [8.685, 3.21, 8.431], [8.361, 1.584, 2.31], [2.806, 2.631, 5.799], [2.921, 5.213, 10.258], [9.112, 6.341, 8.358], [2.002, 8.498, 6.145], [3.877, 0.062, 7.033], [9.238, 0.578, 8.759], [2.714, 2.223, 10.192], [6.704, 3.956, 2.291], [6.042, 10.079, 9.881], [9.614, 4.851, 6.253], [10.094, 6.38, 0.385], [7.51, 8.938, 3.684], [4.106, 0.425, 3.811], [7.907, 8.204, 10.371], [2.009, 9.056, 3.474], [9.502, 9.82, 1.18], [1.567, 4.822, 6.389], [4.975, 7.675, 10.369], [2.376, 1.187, 1.944], [8.545, 4.215, 0.74], [4.537, 5.782, 1.694], [0.698, 0.594, 0.044], [8.206, 0.083, 6.026], [4.181, 3.298, 2.779], [8.162, 7.64, 5.738], [10.476, 8.697, 9.316], [0.734, 2.948, 3.763], [5.663, 6.552, 4.693], [5.418, 1.357, 1.386], [3.034, 3.668, 8.267]], "Si": [[4.336, 7.123, 5.393], [2.928, 3.986, 6.702], [2.233, 0.907, 0.359], [8.106, 1.806, 8.916]]}}, "run_times": ["melt and quench on the learned potential PET-MAD-S 1.6 (with VASP's single points, to correct its pressure), 6 runs (97 to 99 atoms): 4,643 to 8,400 s each on 4 vCPUs (AMD EPYC, Intel Xeon).", "r²SCAN+rVV10 relaxation in VASP, 6 runs (97 to 99 atoms): 229 to 1,163 s each on 16 vCPUs (AMD EPYC, Intel Xeon).", "r²SCAN response to a field in VASP, 4 runs (97 to 99 atoms): 953 to 1,841 s each on 16 vCPUs (AMD EPYC, Intel Xeon).", "r²SCAN+rVV10 force constants in VASP, 4 runs (97 to 99 atoms): 716 to 1,268 s each on 16 vCPUs (AMD EPYC).", "r²SCAN+rVV10 elastic constants in VASP, 6 runs (97 to 99 atoms): 774 to 1,367 s each on 16 vCPUs (AMD EPYC, Intel Xeon).", "HSE06 levels in VASP, 4 runs (97 to 99 atoms): 161 to 210 s each on 16 vCPUs (AMD EPYC, Intel Xeon).", "r²SCAN optical spectrum in VASP, 4 runs (97 to 99 atoms): 726 to 1,542 s each on 16 vCPUs (AMD EPYC)."]}